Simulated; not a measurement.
{"formula": "K4BaBr6", "space_group": "Cmcm", "property": "dielectric response", "method": {"name": "r²SCAN perturbation theory for the field, and r²SCAN+rVV10 finite displacements for the vibrations, at 0 K", "program": "dft", "known_error": "In our tests against measurements, in r²SCAN, electronic permittivities of main-group and closed-shell compounds were typically 4% too high (65 crystals)."}, "notes": ["The indices and the reflectance, at normal incidence, hold well below the gap and above the vibrations, and the polarisability is by Clausius and Mossotti's relation. A single permittivity is a mean over directions, and the single index and the reflectance follow from the mean electronic permittivity. The principal indices are listed lowest first, and the birefringence is their spread.", "Tensors have x along a and y in the plane of a and b, and a Born tensor is that of the atom at its site's listed position, with a row for each direction of the field. An element's sites are numbered in the structure's order.", "The listed frequencies are harmonic, at Γ and transverse, with each degenerate set given once. Stability away from Γ wasn't calculated.", "The remaining notes are on the crystal's structure and ground state.", "The gap of a halide in r²SCAN+rVV10 is typically 25 to 35% too narrow, by our tests."], "caution": "Some of these results are doubtful; see the notes after them.", "values": {"static_permittivity": null, "electronic_permittivity": 2.67, "ionic_permittivity": null, "refractive_index": 1.63, "principal_refractive_indices": [1.622, 1.63, 1.648], "birefringence": 0.026, "reflectance_below_the_gap": 0.058, "electronic_polarisability_Å3_per_formula_unit": 33.3, "static_permittivity_tensor": null, "electronic_permittivity_tensor": [[2.72, 0, 0], [0, 2.63, 0], [0, 0, 2.66]], "born_charges_e": [{"site": "K1", "mean": 1.13, "tensor": [[1.09, 0, 0], [0, 1.24, 0.07], [0, 0.01, 1.06]]}, {"site": "K2", "mean": 1.11, "tensor": [[1.09, 0, 0], [0, 1.06, -0.04], [0, -0.03, 1.18]]}, {"site": "Ba", "mean": 2.46, "tensor": [[2.96, 0, 0], [0, 2.17, 0], [0, 0, 2.25]]}, {"site": "Br1", "mean": -1.12, "tensor": [[-1.09, 0, 0], [0, -1.14, 0], [0, 0, -1.14]]}, {"site": "Br2", "mean": -1.17, "tensor": [[-1.32, 0, 0], [0, -1.28, 0], [0, 0, -0.89]]}, {"site": "Br3", "mean": -1.14, "tensor": [[-1.1, 0, 0], [0, -1.1, 0.07], [0, 0.05, -1.23]]}, {"site": "Br4", "mean": -1.18, "tensor": [[-1.36, 0, 0], [0, -1.07, 0.26], [0, 0.26, -1.12]]}], "infrared_active_frequencies_cm-1": [8, 40, 41, 42, 46, 56, 67, 71, 72, 80, 84, 89, 91, 92, 107, 108, 110, 114, 121, 125, 127, 128, 128, 136, 145, 148, 156, 170], "permittivity_that_each_adds": null, "other_optical_frequencies_cm-1": [21, 24, 26, 31, 45, 49, 56, 57, 60, 62, 71, 74, 77, 77, 77, 78, 79, 106, 108, 108, 109, 111, 112, 118, 122, 124, 124, 127, 128, 133, 136, 146, 150, 157, 165], "highest_polar_longitudinal_frequency_cm-1": 174}, "structure": {"cell": {"a": 4.545, "b": 15.218, "c": 22.602}, "sites": [["K", "8f", 0, 0.0876, 0.1299], ["K", "8f", 0, 0.3577, 0.0388], ["Ba", "4c", 0, 0.8373, 0.25], ["Br", "4a", 0, 0, 0], ["Br", "4c", 0, 0.1906, 0.25], ["Br", "8f", 0, 0.2683, 0.5956], ["Br", "8f", 0, 0.4416, 0.1682]], "relaxed_in": "r²SCAN+rVV10", "starting_structure": "a calculated one from the Alexandria database"}, "ground_state": {"method": "r²SCAN+rVV10", "program": "dft", "energy_above_hull_meV_per_atom": 30, "magnetic_order": "none"}, "notes_on_the_results": {"notes": ["The static permittivity is too unsure to count as a result. A polar vibration, at 8 cm⁻¹, is too near zero to tell whether the crystal would distort, since for such a vibration a real frequency under 20 cm⁻¹ can't be told from an imaginary one. As calculated, the static permittivity would be 5.45 along a, 5.37 along b and 37.6 along c, with a mean of 16.1. The polar vibrations' mean frequency, weighted by what each adds and taken over inverse squares, is only roughly 9 cm⁻¹.", "The lowest optical vibration's kinetic energy is 68% Br, 18% K and 14% Ba, and the highest one's 71% K and 29% Br.", "The structure's symmetry forbids piezoelectricity."]}, "run_times": {"this_property": ["r²SCAN+rVV10 finite-difference Γ-point phonons with their ground state (22 atoms, 15 k-points): 57 min on 16 vCPUs (Intel Xeon).", "r²SCAN DFPT permittivity and Born charges with their ground state (22 atoms, 15 k-points, 192-point k-mesh for the field's response in a reduced basis): 6.8 min on 16 vCPUs (AMD EPYC).", "Together these used 17 vCPU-hours."]}}